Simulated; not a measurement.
{"step": "Ti(NH3)I* → Ti(NH3)* + I*", "face": "TiN(100)", "about": "Part of a network of reactions for the thermal atomic layer deposition of TiN on itself. The slab was cut from the crystal at rev-vdW-DF2's lattice (a = 4.230 Å), and is 6.4 Å thick, with its lowest 50% of atoms held and N and Ti outermost. In rev-vdW-DF2 it had the lowest surface energy of 6 endings with the film's own formula, of 6 low-index faces that aren't polar, each in its smallest cell. In rev-vdW-DF2's tests of this slab with Cl, CO and an adatom, a finer k-mesh than the energies' moved an energy of adsorption by up to 0.03 eV (1.4%), a wider cell (where the site was the same) by 0.010 eV (0.5%), and more held layers by 0.12 eV (6.2%), where the percentages are of those energies' mean size. Its low work function can bring the program's warning of density in the vacuum, but 7.5 Å more vacuum moved the energies of NH₃, NH₂ and Br by under 0.001 eV (0.1% of their binding). Vibrations are taken on a rigid slab, so by the reduced mass the stretch of a bond to one of its N, other than H's, can be a quarter or more too low.", "method": "Plane-wave PAW DFT in our DFT code. rev-vdW-DF2 made the structures and vibrations, from starts that learned potentials proposed, and r²SCAN+rVV10, optB88-vdW and RPBE are single points on those structures. optB88-vdW is close kin to rev-vdW-DF2, so their agreement shows little, and RPBE has no dispersion, so it binds large fragments too weakly. A star marks what is adsorbed. Each fragment is alone in its cell on a clean face, where a film that grows is crowded and rough. Energies are electronic, with no zero-point energy unless they say so. The slab is Ti48N48, with its lowest 48 atoms held, in a cell of 1.07 nm² by 25 Å, with a dipole correction. Its k-mesh is 2×2 shifted for structures and 3×3 for energies, which are extrapolated from a Gaussian smearing of 0.2 eV. Each energy had a search for lower electronic states. rev-vdW-DF2's also tested for a magnet, and the other methods have spin only where it found one. Wavenumbers are with the slab held still, so by the reduced mass the stretch of a bond to one of its atoms is too low, by up to about half where that atom is much the lighter. Reactants and products are each at their lowest found, and apart, from runs that aren't among those timed here. Atoms count as bonded within 1.22 times the sum of their covalent radii plus 0.1 Å, and hollows of different stacking aren't told apart.", "search": "The learned potential PET-MAD began 18 scans and 40 guesses with the bonds half made, and refined the lowest, which it also tried at 24 other places. Another learned potential climbed from 32 copies of the lowest tops. DFT tried 4 of the lowest paths, and a lower one may exist. Moves between sites and conformers are taken to be faster than the step. One calculator jumped between all these structures, which is the likely cause of any warning on its trajectory's energy.", "known_errors": ["Against 15 barriers of small molecules on Ru, Rh, Ir and NiAl, derived from measurements (three are those of functionals that match molecular beams, one of them RPBE), the mean absolute error was 0.41 eV (46% of the mean size) in rev-vdW-DF2, 0.50 (55%) in r²SCAN+rVV10, 0.35 (39%) in optB88-vdW and 0.16 (18%) in RPBE. On average rev-vdW-DF2 put the 7 from the gas 0.56 eV (77%) too low, the 5 splittings on the surface 0.29 eV (31%) too low and the 3 recombinations 0.28 eV (22%) too high. In rev-vdW-DF2, 29 differences between them of over 0.2 eV (0.87 on average) were 58% off, and 86% had the right sign. So rev-vdW-DF2 missed our pass mark (0.2 eV and 25%, with differences under 50% off and 85% right in sign). RPBE met it. Trends between faces are barely tested. No measured case had a halogen, a precursor or a large ligand, or was on Mo or a silicide.", "In all 26 whole reactions that were checked against tabulated enthalpies (of metal halides, carbonyls and RuO₄), all four methods put the way from the gaseous precursor to the film too far uphill, by a mean 1.6 to 1.9 eV a molecule (47% to 57% of the mean size). Their spread doesn't show this error, and how it's shared among the steps is unknown.", "A random 162 steps were searched again on PET-MAD alone, about three times as hard and from another seed. In rev-vdW-DF2 its top was over 0.1 eV lower (about 14% of a typical barrier) in 24, and that much higher in 11. Only 10 of the lower ones were converged saddles that lead to the products, and those were at most 0.5 eV lower.", "As a test of the program alone, VASP made r²SCAN+rVV10 single points on the same structures for 1099 steps of smaller fragments without spin. Its barriers differed from our DFT code's by a mean 0.004 eV (0.6% of their mean size), and by at most 0.03."], "outcome": "The top is a saddle that was converged on DFT's forces, with a negative curvature along its mode. DFT relaxations from its two sides gave the structures before and after it. Those could stop at 0.05 eV/Å, so either may be a shelf and no true minimum.", "top_above_the_reactants_eV": {"rev-vdW-DF2": 0.62, "r²SCAN+rVV10": 0.56, "optB88-vdW": 0.6, "RPBE": 0.5, "range": "0.12 eV, 21% of their mean size (0.06 eV without RPBE)"}, "reaction_energy_eV": {"rev-vdW-DF2": 1.02, "r²SCAN+rVV10": 1.23, "optB88-vdW": 1.03, "RPBE": 1.01, "range": "0.22 eV, 21% of their mean size (0.21 eV without RPBE)", "signs": "agree"}, "rates": {"about": "By transition-state theory, at kT/h over the highest in free energy of the top and the two sides, with no tunnelling, diffusion or count of equivalent paths. Where two fragments meet, a constant is per site, and is to be multiplied by both coverages. The adsorbate's atoms vibrate harmonically on a rigid slab, with imaginary modes and those under 50 cm⁻¹ raised to that, which understates the entropy of what is loosely bound.", "°C": [200, 300, 400], "forward": {"rev-vdW-DF2_zero_point_change_to_the_top_eV": -0.01, "rev-vdW-DF2_prefactor_over_the_top_at_300_°C_per_s": "4.3e+12", "log10_rate_constant_per_s": {"rev-vdW-DF2": [2.5, 4.5, 5.9], "r²SCAN+rVV10": [0.3, 2.7, 4.4], "optB88-vdW": [2.4, 4.4, 5.8], "RPBE": [2.6, 4.6, 6.0], "range": [2.3, 1.9, 1.6], "range_without_RPBE": [2.2, 1.8, 1.5]}}, "backward": "In every method its free energy only falls, so it's at the theory's ceiling of kT/h, about 1e13 per s."}, "in_rev-vdW-DF2": {"apart": {"Ti(NH3)I*": "Ti to 1 N and 4 Ti; I to 1 Ti", "Ti(NH3)*": "Ti to 2 N and 2 Ti", "I*": "I to 1 Ti"}, "along_the_path": {"before": {"eV_against_the_top_on_the_structures_mesh": -0.64, "parting_Ti1–I2_Å": 2.71, "bonded": "Ti to 1 N and 4 Ti; I to 1 Ti"}, "top": {"eV_against_the_top_on_the_structures_mesh": 0.0, "parting_Ti1–I2_Å": 3.85, "bonded": "Ti to 1 N and 4 Ti; I to 1 Ti"}, "after": {"eV_against_the_top_on_the_structures_mesh": -0.1, "parting_Ti1–I2_Å": 4.74, "bonded": "Ti to 1 N and 4 Ti; I to 1 Ti"}}, "at_the_top": {"bonds_to_the_slab_Å": {"Ti1–N(s)": [1.91], "Ti1–Ti(s)": [2.88, 2.88, 3.01, 3.02], "I2–Ti(s)": [3.05]}, "own_bonds_Å": {"Ti1–N3": 2.25, "N3–H4": 1.02, "N3–H5": 1.03, "N3–H6": 1.03}, "bader_charge_e": 0.09, "bader_charges_e": {"Ti1": 0.77, "I2": -0.69, "N3": -1.14, "H4": 0.38, "H5": 0.37, "H6": 0.4}, "work_function_eV": {"clean": 3.17, "with_it": 3.06}, "d_band_centre_of_the_bonded_atoms_when_clean_eV": 0.79, "moment_of_the_cell_μB": 1.51, "largest_move_of_a_slab_atom_Å": 0.11, "wavenumbers_cm-1": "33i 32 39 75 85 107 115 137 247 380 462 518 1168 1580 1588 3226 3379 3441", "structure_Å": "Ti1 0.00 0.00 1.89; I2 -3.12 -2.04 2.85; N3 0.11 -0.73 4.01; H4 0.99 -1.20 4.24; H5 -0.07 -0.03 4.74; H6 -0.65 -1.42 4.05; Ti(s) -0.35 2.27 -0.09; Ti(s) 2.21 0.55 -0.09; Ti(s) -2.08 -0.32 -0.09; Ti(s) 0.51 -2.02 -0.11; N(s) 0.07 0.12 -0.02; Ti(s) -3.65 -2.78 -0.06"}}, "notes": ["In rev-vdW-DF2, r²SCAN+rVV10, optB88-vdW, RPBE the top lies below the reactants or the products, so the barrier is only the rise to the higher of those."], "notes_on_the_results": {"doubts": ["The minimum just after the top lies 0.51 eV below the products apart, so the way back from there is that much higher."]}, "run_times": ["a search for a fragment's poses with the learned potential PET-MAD (102 atoms): 372 s on 16 vCPUs (AMD EPYC).", "a search for a step's saddles with the learned potential PET-MAD (102 atoms): 1,771 s on 16 vCPUs (AMD EPYC).", "rev-vdW-DF2 search for a saddle and its ends in our DFT code, with the learned potential PET-MAD choosing the steps, 2 runs (102 atoms): 814 to 1,199 s each on 16 vCPUs (AMD EPYC).", "rev-vdW-DF2 relaxation of a slab in our DFT code (96 atoms): 72 s on 16 vCPUs (Intel Xeon).", "rev-vdW-DF2 single point on a slab in our DFT code, with a search for lower electronic states, 2 runs (96 atoms): 53 to 339 s each on 16 vCPUs (AMD EPYC, Intel Xeon).", "r²SCAN+rVV10 single point on a slab in our DFT code, with a search for lower electronic states (96 atoms): 141 s on 16 vCPUs (AMD EPYC).", "optB88-vdW single point on a slab in our DFT code, with a search for lower electronic states (96 atoms): 53 s on 16 vCPUs (AMD EPYC).", "RPBE single point on a slab in our DFT code, with a search for lower electronic states (96 atoms): 125 s on 16 vCPUs (Intel Xeon).", "searches for saddles and their ends with a learned potential, and not DFT (102 atoms): 8 s on one shared H100.", "rev-vdW-DF2 single point on a slab in our DFT code, with a search for lower electronic states (102 atoms): 324 s on 32 vCPUs (Intel Xeon).", "r²SCAN+rVV10 single point on a slab in our DFT code, with a search for lower electronic states (102 atoms): 810 s on 32 vCPUs (Intel Xeon).", "optB88-vdW single point on a slab in our DFT code, with a search for lower electronic states (102 atoms): 296 s on 32 vCPUs (AMD EPYC).", "RPBE single point on a slab in our DFT code, with a search for lower electronic states (102 atoms): 653 s on 32 vCPUs (Intel Xeon).", "rev-vdW-DF2 force constants of an adsorbate by finite differences in our DFT code (102 atoms): 793 s on 16 vCPUs (AMD EPYC)."]}